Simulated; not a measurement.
{"formula": "Cs2TiI2Cl4", "space_group": "I4/mmm", "property": "effective masses", "method": {"name": "r²SCAN+rVV10 without spin–orbit coupling or phonons, as the bare bands' conductivity masses, averaged over each edge's carriers at 300 K", "program": "The DFT code and BoltzTraP2 26.3.1"}, "notes": ["A carrier's mass is the harmonic mean over directions.", "The distance to the next band is the least at one k-point, among the states within 0.1 eV of the edge.", "Spin–orbit coupling on its heavy atoms can change the masses markedly.", "Spin–orbit coupling splits a degenerate valence top, and can make the holes' density-of-states mass lighter.", "Coordinates of k are in the reciprocal axes of the conventional cell.", "The remaining notes are on the crystal's structure and ground state.", "The gap of a halide in r²SCAN+rVV10 is typically 25 to 35% too narrow, by our tests.", "With spin–orbit coupling a gap in r²SCAN+rVV10 is usually too narrow, so it needn't be nearer the real one than the gap without."], "caution": "Some of these results are doubtful; see the notes after them.", "values": {"electron_mass_mₑ": 3.3, "electron_masses_by_direction_mₑ": {"in the ab plane": 4.2, "along c": 2.3}, "electron_density_of_states_mass_mₑ": 6.2, "effective_density_of_conduction_states_at_300_K_per_cm3": 3.9e+20, "conduction_bottom_at": "zone-boundary point k = (0.5, 0.5, 0)", "distance_to_the_next_conduction_band_eV": 0.0, "hole_mass_mₑ": 1.5, "hole_masses_by_direction_mₑ": {"in the ab plane": 2.0, "along c": 1.0}, "hole_density_of_states_mass_mₑ": 2.8, "effective_density_of_valence_states_at_300_K_per_cm3": 1.2e+20, "valence_top_at": "Γ", "distance_to_the_next_valence_band_eV": 0.0}, "structure": {"cell": {"a": 7.766, "c": 9.948}, "sites": [["Cs", "4d", 0, 0.5, 0.25], ["Ti", "2a", 0, 0, 0], ["I", "4e", 0, 0, 0.2794], ["Cl", "8h", 0.2132, 0.2132, 0]], "relaxed_in": "r²SCAN+rVV10", "starting_structure": "a calculated one, made by putting other elements into a structure from the Materials Project or the Crystallography Open Database and relaxing it with the learned potential PET-OMat"}, "ground_state": {"method": "r²SCAN+rVV10", "program": "dft", "energy_above_hull_meV_per_atom": 12, "magnetic_order": "none"}, "notes_on_the_results": {"notes": ["Two bands meet at the valence top, to within 5 meV.", "The remaining notes are on the crystal's structure and ground state.", "The crystal's relaxation began in space group Fmmm with 9 atoms in the primitive cell, and ended within 0.03 Å of the higher symmetry of space group I4/mmm."], "on_the_method": {"known_error": "We have no test on bands as narrow as its electrons', whose masses depend strongly on the functional, and whose real carriers often hop as small polarons, while in our tests the holes' masses of nine semiconductors were 13% off HSE06's."}}, "run_times": {"this_property": ["r²SCAN+rVV10 single point with band energies (9 atoms, 3×3×3 k-mesh, bands at 46 k-points): 10 s on 4 vCPUs (AMD EPYC).", "r²SCAN+rVV10 single point with band energies, 4 runs (9 atoms, 3×3×3 k-mesh): from 11 s to 16 s (both of those: bands at 320 k-points) on 16 vCPUs, summing to 58 s.", "BoltzTraP2, band interpolation and Boltzmann transport (9 atoms, 8 bands, 535 irreducible k-points): 6 s on 4 vCPUs (AMD EPYC).", "Together these used 17 vCPU-minutes."]}}